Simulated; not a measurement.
{"formula": "Cd3Zn3(BO3)4", "space_group": "R3", "property": "effective masses", "method": {"name": "r²SCAN without spin–orbit coupling or phonons, as the bare bands' conductivity masses, averaged over each edge's carriers at 300 K", "program": "The DFT code and BoltzTraP2 26.3.1", "known_error": "In our tests against HSE06 with spin–orbit coupling, r²SCAN's mean masses were 8% off for the electrons of 12 semiconductors and 13% off for the holes of nine, which were mostly too light."}, "notes": ["A carrier's mass is the harmonic mean over directions.", "The distance to the next band is the least at one k-point, among the states within 0.1 eV of the edge.", "The remaining notes are on the crystal's structure and ground state.", "The gap in r²SCAN is typically 20 to 30% too narrow, by our tests."], "values": {"electron_mass_mₑ": 0.41, "electron_masses_by_direction_mₑ": {"in the ab plane": 0.4, "along c": 0.43}, "electron_density_of_states_mass_mₑ": 0.4, "effective_density_of_conduction_states_at_300_K_per_cm3": 6.4e+18, "conduction_bottom_at": "Γ", "distance_to_the_next_conduction_band_eV": 3.22, "hole_mass_mₑ": 2.3, "hole_masses_by_direction_mₑ": {"in the ab plane": 1.8, "along c": 6.7}, "hole_density_of_states_mass_mₑ": 2.6, "effective_density_of_valence_states_at_300_K_per_cm3": 1.1e+20, "valence_top_at": "Γ", "distance_to_the_next_valence_band_eV": 0.17}, "structure": {"cell": {"a": 8.395, "c": 12.391}, "sites": [["Cd", "9b", 0.014, 0.3237, 0], ["Zn", "9b", 0.0019, 0.6917, 0.5051], ["B", "3a", 0, 0, 0.1388], ["B", "3a", 0, 0, 0.3877], ["B", "3a", 0, 0, 0.6214], ["B", "3a", 0, 0, 0.873], ["O", "9b", 0.0603, 0.8748, 0.6215], ["O", "9b", 0.0558, 0.8713, 0.3853], ["O", "9b", 0.0781, 0.1889, 0.1385], ["O", "9b", 0.0911, 0.9018, 0.8737]], "relaxed_in": "r²SCAN", "starting_structure": "a calculated one from the Materials Project"}, "ground_state": {"method": "r²SCAN", "program": "dft", "energy_above_hull_meV_per_atom": 28, "magnetic_order": "none"}, "run_times": {"this_property": ["r²SCAN single point with band energies, 6 runs (22 atoms, 50 k-points): from 7 s (bands at 28 k-points) to 68 s (bands at 320 k-points) on 16 vCPUs (Intel Xeon), summing to 2.5 min.", "BoltzTraP2, band interpolation and Boltzmann transport (22 atoms, 3 bands, 382 irreducible k-points): 12 s on 4 vCPUs (Intel Xeon).", "Together these used 41 vCPU-minutes."]}}